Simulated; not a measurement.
{"step": "Al(CH3)3* + MoO2F2* → Al(CH3)3F* + MoO2F*", "face": "Mo(110)", "about": "Part of a network of reactions for the thermal atomic layer deposition of Mo on itself. The slab was cut from the crystal at rev-vdW-DF2's lattice (a = 3.149 Å), and is 6.7 Å thick, with its lowest 50% of atoms held. In rev-vdW-DF2's tests of this slab with Cl, CO and an adatom, a finer k-mesh than the energies' moved an energy of adsorption by up to 0.03 eV (1.5%), a wider cell (where the site was the same) by 0.02 eV (0.8%), and more held layers by 0.02 eV (0.9%), where the percentages are of those energies' mean size. ", "method": "Plane-wave PAW DFT in our DFT code. rev-vdW-DF2 made the structures and vibrations, from starts that learned potentials proposed, and r²SCAN+rVV10, optB88-vdW and RPBE are single points on those structures. optB88-vdW is close kin to rev-vdW-DF2, so their agreement shows little, and RPBE has no dispersion, so it binds large fragments too weakly. A star marks what is adsorbed. Each fragment is alone in its cell on a clean face, where a film that grows is crowded and rough. Energies are electronic, with no zero-point energy unless they say so. The slab is Mo64, with its lowest 32 atoms held, in a cell of 1.12 nm² by 25 Å, with a dipole correction. Its k-mesh is 2×2 shifted for structures and 3×3 for energies, which are extrapolated from a Gaussian smearing of 0.2 eV. Each energy had a search for lower electronic states. rev-vdW-DF2's also tested for a magnet, and the other methods have spin only where it found one. Wavenumbers are with the slab held still, so by the reduced mass the stretch of a bond to one of its atoms is too low, by up to about half where that atom is much the lighter. Reactants and products are each at their lowest found, and apart, from runs that aren't among those timed here. For a metal complex that any cycle doses, a whole silane, H2, O2, O3 and N2O, that is only among the forms in which it lands from the gas. Atoms count as bonded within 1.22 times the sum of their covalent radii plus 0.1 Å, and hollows of different stacking aren't told apart.", "search": "The learned potential PET-MAD began 18 scans and 40 guesses with the bonds half made, and refined the lowest, which it also tried at 24 other places. Another learned potential climbed from 32 copies of the lowest tops. DFT tried 2 of the lowest paths, and a lower one may exist. Moves between sites and conformers are taken to be faster than the step. One calculator jumped between all these structures, which is the likely cause of any warning on its trajectory's energy.", "known_errors": ["Against 15 barriers of small molecules on Ru, Rh, Ir and NiAl, derived from measurements (three are those of functionals that match molecular beams, one of them RPBE), the mean absolute error was 0.41 eV (46% of the mean size) in rev-vdW-DF2, 0.50 (55%) in r²SCAN+rVV10, 0.35 (39%) in optB88-vdW and 0.16 (18%) in RPBE. On average rev-vdW-DF2 put the 7 from the gas 0.56 eV (77%) too low, the 5 splittings on the surface 0.29 eV (31%) too low and the 3 recombinations 0.28 eV (22%) too high. In rev-vdW-DF2, 29 differences between them of over 0.2 eV (0.87 on average) were 58% off, and 86% had the right sign. So rev-vdW-DF2 missed our pass mark (0.2 eV and 25%, with differences under 50% off and 85% right in sign). RPBE met it. Trends between faces are barely tested. No measured case had a halogen, a precursor or a large ligand, or was on Mo or a silicide.", "In all 26 whole reactions that were checked against tabulated enthalpies (of metal halides, carbonyls and RuO₄), all four methods put the way from the gaseous precursor to the film too far uphill, by a mean 1.6 to 1.9 eV a molecule (47% to 57% of the mean size). Their spread doesn't show this error, and how it's shared among the steps is unknown.", "A random 162 steps were searched again on PET-MAD alone, about three times as hard and from another seed. In rev-vdW-DF2 its top was over 0.1 eV lower (about 14% of a typical barrier) in 24, and that much higher in 11. Only 10 of the lower ones were converged saddles that lead to the products, and those were at most 0.5 eV lower.", "As a test of the program alone, VASP made r²SCAN+rVV10 single points on the same structures for 1099 steps of smaller fragments without spin. Its barriers differed from our DFT code's by a mean 0.004 eV (0.6% of their mean size), and by at most 0.03."], "outcome": "On the lowest proposed path DFT couldn't converge this step's saddle, so the barrier is only an estimate, which may be too high or too low. The top is no stationary point: DFT relaxed it with its reacting coordinates held where PET-MAD's path was highest, and with springs on any other bond within the adsorbate that was about to part. ", "reaction_energy_eV": {"rev-vdW-DF2": -0.1, "r²SCAN+rVV10": -0.13, "optB88-vdW": -0.16, "RPBE": -0.19, "range": "0.09 eV, 62% of their mean size (0.06 eV without RPBE)", "signs": "agree"}, "in_rev-vdW-DF2": {"apart": {"Al(CH3)3*": "Al to 3 Mo; C to 1 Mo (×3)", "MoO2F2*": "Mo to 4 Mo; O to 3 Mo (×2)", "Al(CH3)3F*": "Al to 3 Mo; C to 1 Mo (×2); H to 1 Mo (×2); F to 1 Mo", "MoO2F*": "Mo to 4 Mo; O to 3 Mo (×2)"}, "at_the_top": {"bonds_to_the_slab_Å": {"Al1–Mo(s)": [2.7, 2.75, 2.91, 3.14], "C2–Mo(s)": [2.28], "C6–Mo(s)": [2.68], "C10–Mo(s)": [2.67], "Mo14–Mo(s)": [2.49, 2.53, 2.65, 2.9], "F16–Mo(s)": [2.19], "O17–Mo(s)": [2.08, 2.09, 2.16], "O18–Mo(s)": [2.11, 2.11, 2.18]}, "own_bonds_Å": {"Al1–C2": 2.42, "Al1–C6": 2.01, "Al1–C10": 2.02, "Mo14–F15": 1.91, "Al1–F16": 1.89, "Mo14–O17": 2.18, "Mo14–O18": 2.16}, "bader_charge_e": -2.43, "bader_charges_e": {"Al1": 2.05, "C2": -0.47, "C6": -0.73, "C10": -0.71, "Mo14": 1.11, "F15": -0.64, "F16": -0.83, "O17": -1.09, "O18": -1.11}, "work_function_eV": {"clean": 4.84, "with_it": 4.81}, "d_band_centre_of_the_bonded_atoms_when_clean_eV": -0.21, "largest_move_of_a_slab_atom_Å": 0.25, "wavenumbers_cm-1": "69i 50 67 91 92 118 124 142 151 167 169 182 183 189 218 252 271 280 304 328 347 356 366 376 387 459 464 484 494 548 580 596 606 621 672 685 1183 1209 1217 1316 1327 1345 1370 1378 1381 2635 2684 2801 2872 2920 2936 2938 3022 3026", "structure_Å": "Al1 0.00 0.00 2.23; C2 -2.00 1.36 2.39; H3 -3.00 0.94 2.60; H4 -2.04 2.46 2.51; H5 -1.41 1.06 3.29; C6 -1.06 -1.62 2.78; H7 -2.02 -1.37 3.25; H8 -0.39 -2.11 3.51; H9 -1.30 -2.48 2.09; C10 1.11 1.63 2.70; H11 0.55 2.51 3.02; H12 1.68 1.20 3.55; H13 1.94 2.00 2.05; Mo14 3.68 -2.67 1.86; F15 3.82 -2.46 3.76; F16 1.61 -0.97 2.35; O17 1.64 -3.27 1.38; O18 5.77 -2.34 1.41; Mo(s) 1.07 1.21 0.06; Mo(s) 1.95 -1.46 0.25; Mo(s) -1.71 1.09 0.14; Mo(s) -1.00 -1.44 0.11; Mo(s) 2.90 -4.15 -0.04; Mo(s) 5.58 -4.01 0.12; Mo(s) 4.60 -1.33 -0.02; Mo(s) 0.16 -4.01 0.12; Mo(s) 7.32 -1.55 0.09"}}, "notes": ["Past the top further bonds part, to give Al(CH3)2F* + MoO2F* + CH3*, so the path doesn't end at the equation's products, and any backward rate follows only from detailed balance."], "run_times": ["a search for a fragment's poses with the learned potential PET-MAD (77 atoms): 574 s on 16 vCPUs (AMD EPYC).", "a search for a step's saddles with the learned potential PET-MAD (82 atoms): 2,007 s on 16 vCPUs (AMD EPYC).", "rev-vdW-DF2 search for a saddle and its ends in our DFT code, with the learned potential PET-MAD choosing the steps (82 atoms): 13,207 s on 16 vCPUs (Intel Xeon).", "rev-vdW-DF2 relaxation of a slab in our DFT code (64 atoms): 29 s on 16 vCPUs (AMD EPYC).", "rev-vdW-DF2 single point on a slab in our DFT code, with a search for lower electronic states, 3 runs (64 to 82 atoms): 20 to 1,261 s each on 16 vCPUs (AMD EPYC, Intel Xeon).", "r²SCAN+rVV10 single point on a slab in our DFT code, with a search for lower electronic states, 2 runs (64 to 82 atoms): 166 to 209 s each on 16 vCPUs (AMD EPYC).", "optB88-vdW single point on a slab in our DFT code, with a search for lower electronic states, 2 runs (64 to 82 atoms): 41 to 57 s each on 16 vCPUs (AMD EPYC).", "RPBE single point on a slab in our DFT code, with a search for lower electronic states, 2 runs (64 to 82 atoms): 45 to 63 s each on 16 vCPUs (AMD EPYC).", "searches for saddles and their ends with a learned potential, and not DFT (82 atoms): 51 s on one shared H100.", "rev-vdW-DF2 force constants of an adsorbate by finite differences in our DFT code, 3 runs (82 atoms): 644 to 2,720 s each on 16 vCPUs (AMD EPYC, Intel Xeon)."]}